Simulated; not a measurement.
{"formula": "BaZn(BO3)F", "space_group": "P-6", "property": "point defect", "of": {"defect": "O vacancy"}, "method": {"name": "DD-RSH-CAM supercell at one k-point, with the atoms held where r²SCAN left them after a search in PBEsol, and corrected for its size", "program": "VASP 6.6.1, with our DFT code for the band gap and the permittivities, and pydefect 0.10.1 for the correction", "known_error": "Seven anion vacancies' levels were 0.2 eV from measured ones on average."}, "notes": ["Charges from +2 to 0 were calculated, in a supercell of 56 atoms whose images lie 10.0 Å apart. There, at one mean-value k-point, away from Γ, VASP relaxed six defect structures with PBEsol, and then, with r²SCAN, the best at each charge that the defect held. A relaxation stops, often at its first step in the second functional, once it is predicted to gain under 4 meV more in the first or 8 meV in the second, and that gain is counted. One that runs out of steps may have up to 50 meV left. The size correction (after Kumagai and Oba) uses a static permittivity of 8.9 to 11.7 by axis.", "Only the nearest neighbours are listed, so longer bonds may be left out.", "In our tests on nine oxides of Zn, Cd or main-group metals, DD-RSH-CAM's gap was always wider than the measured one, by 0.7 eV on average. So this gap may be too wide, and levels may lie nearer one edge or both than is given.", "The remaining notes are on the crystal's structure and ground state.", "The gap in r²SCAN is typically 20 to 30% too narrow, by our tests."], "caution": "Some of these results are doubtful; see the notes after them.", "values": {"host_band_gap_eV": 7.75, "stable_charges": [2, 0], "further_charges_may_be_stable": true, "transition_levels": [{"charges": "+2/0", "above_valence_band_eV": 4.72, "below_conduction_band_eV": 3.03}]}, "structure": {"cell": {"a": 5.062, "c": 4.294}, "sites": [["Ba", "1a", 0, 0, 0], ["Zn", "1d", "1/3", "2/3", 0.5], ["B", "1f", "2/3", "1/3", 0.5], ["O", "3k", 0.3837, 0.074, 0.5], ["F", "1c", "1/3", "2/3", 0]], "relaxed_in": "r²SCAN", "starting_structure": "a measured one from the Crystallography Open Database"}, "ground_state": {"method": "r²SCAN", "program": "our DFT code", "energy_above_hull_meV_per_atom": 8, "magnetic_order": "none"}, "notes_on_the_results": {"notes": ["VASP then ran DD-RSH-CAM on three of the defect's structures and on the perfect cell, with the atoms held. Those are the states that were stable in r²SCAN or might become so, and the hybrid hasn't tested any other charge. The valence-band top is the perfect cell's highest level, moved by r²SCAN's step from its k-point to the true top, and the gap of 7.8 eV is DD-RSH-CAM's by our DFT code. DD-RSH-CAM's share of exact exchange falls from 100% at short range to 34% at long range, which is the inverse of the crystal's electronic permittivity, and is half way between at 0.3 Å.", "As the Fermi level rises through the gap, the defect's charge goes from +2 to 0. (+2/0) lies 4.72 eV above the valence-band top and 3.03 eV below the conduction-band bottom. It takes more than one electron at once (negative U), and there the charge +1 lies 0.14 eV higher. No negative state was found to be stable in the gap.", "Counting from the valence-band top, the study from r²SCAN's energies, in HSE06's gap of 5.5 eV, has (+2/0) at 2.94 eV. That puts (+2/0) 2.53 eV below HSE06's conduction-band bottom.", "At a charge of +2, one F atom nearby moves 1.3 Å towards the site, and then has 1 Zn at 1.97 Å, 1 B at 2.48 Å and 2 Ba at 2.64 to 2.88 Å, while one other F atom moves 1.2 Å towards the site. At a charge of 0, its nearest B (at first 1.38 Å away) moves about 0.2 Å inwards.", "At a charge of 0, DD-RSH-CAM leaves a force of 1.0 eV/Å, net of any in the perfect cell, on an atom, so that state might gain up to some tenths of an eV by relaxing.", "No run was made at a negative charge, since the search stops where PBEsol shows no level of the defect's own for more electrons, so such a state isn't ruled out."]}, "run_times": {"this_property": ["Our DFT code, r²SCAN DFPT permittivity and Born charges with their ground state (7 atoms, 150 k-points, further k-points of its own for the field's response): 13 s on 4 vCPUs (AMD EPYC).", "Our DFT code, RPA@r²SCAN dielectric matrix at one q-point with its ground state (7 atoms, 2×2×2 k-mesh, 855 empty bands, 150 eV screening cutoff): 11 s on 4 vCPUs (AMD EPYC).", "Our DFT code, DD-RSH-CAM single point (7 atoms, 80 k-points): 15 s on 16 vCPUs (AMD EPYC).", "Our DFT code, DD-RSH-CAM's screened stand-in single point with band energies (7 atoms, 80 k-points, bands at 3 k-points): 29 s on 16 vCPUs (AMD EPYC).", "Our DFT code, r²SCAN single point (7 atoms, 150 k-points): 5 s on 4 vCPUs (Intel Xeon 6975P-C).", "Our DFT code, HSE06 single point with band energies (7 atoms, 80 k-points, bands at 3 k-points): 20 s on 16 vCPUs (AMD EPYC).", "Our DFT code, r²SCAN single point with band energies (7 atoms, 252 k-points, bands at 4 k-points): 7 s on 4 vCPUs (AMD EPYC).", "Our DFT code, r²SCAN DFPT Γ-point phonons, permittivity and Born charges with their ground state (7 atoms, 150 k-points, further k-points of its own for the field's response): 10 s on 16 vCPUs (AMD EPYC).", "pydefect, finite-size charge corrections, 8 runs: 2 to 3 s each on 4 vCPUs, summing to 18 s.", "Its runs, timed or not, include those on the perfect crystal, and the semilocal search for the defect's structures."]}}